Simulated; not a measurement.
{"formula": "Li5AgS3", "space_group": "C2/c", "property": "Bader charges", "method": {"name": "r²SCAN, with Bader's analysis of the density", "program": "our DFT code", "known_error": "In our tests on over 100 crystals, our DFT code's and VASP's mean charges of an element differed by 0.01 e in the median, and by about 0.3 e at most, in perchlorates, where our DFT code's match a calculation with all the electrons."}, "notes": ["Sites are numbered by element in the order of the structure's list, and are given only where an element's atoms differ by 0.05 e or more.", "A Bader charge is not an oxidation state: in a salt it's usually smaller, and in an alloy it also counts how the atoms share the space.", "Our own script averages the atoms' charges, and gives any maximum of the density on a bond between two like atoms of a non-metal or metalloid to those atoms.", "The remaining notes are on the crystal's structure and ground state.", "r²SCAN puts Cu's and Ag's filled d levels too high, so such a compound's gap is typically 0.6 to 1.1 eV too narrow, and can close."], "values": {"mean_charges_e": {"Li": 0.88, "Ag": 0.24, "S": -1.55}, "charges_of_unlike_sites_e": {"S1": -1.48, "S2": -1.59}, "mean_basin_volumes_Å3": {"Li": 3.6, "Ag": 22.3, "S": 35.2}}, "structure": {"cell": {"a": 12.987, "b": 5.799, "c": 8.169, "beta": 108.37}, "sites": [["Li", "4e", 0, 0.2374, 0.25], ["Li", "8f", 0.1644, 0.257, 0.5855], ["Li", "8f", 0.1663, 0.2453, 0.0801], ["Ag", "4e", 0, 0.7244, 0.25], ["S", "4a", 0, 0, 0], ["S", "8f", 0.1737, 0.4849, 0.3365]], "relaxed_in": "r²SCAN", "starting_structure": "a calculated one from the Alexandria database"}, "ground_state": {"method": "r²SCAN", "program": "our DFT code", "energy_above_hull_meV_per_atom": 17, "magnetic_order": "none"}, "run_times": {"this_property": ["Our DFT code, r²SCAN single point with Bader charges (18 atoms, 135 k-points): 12 s on 16 vCPUs (Intel Xeon)."]}}